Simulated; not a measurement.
{"formula": "Nb2Se", "space_group": "C2/m", "property": "vacancy", "of": {"defect": "Se vacancy", "site": ["Se", "4i", 0.4235, 0, 0.8148], "charge": 0}, "method": {"name": "r²SCAN supercell, relaxed in a fixed cell", "program": "dft", "known_error": "In 25 pure metals the vacancy's energy was 0.3 eV from the measured one on average and up to 1.1 eV off; no alloy or metallic compound was checked, and of magnetic compounds only two oxides, whose O vacancies were 0.3 and 0.9 eV too high."}, "notes": ["It is in a supercell of 60 atoms that repeats every 9.4 Å.", "In the compound the chemical potential of Se is at most its element's, and wherever it is lower, the vacancy costs less by as much.", "An element's sites are numbered in the order in which the structure lists them."], "values": {"formation_energy_with_its_atom_put_in_its_element_eV": 3.39, "the_same_with_no_atom_moved_eV": 3.61, "element_as": "trigonal Se (space group P3_121)", "change_of_net_moment_muB": 0.0}, "structure": {"cell": {"a": 14.044, "b": 3.434, "c": 9.35, "beta": 92.42}, "sites": [["Nb", "4i", 0.0849, 0, 0.3978], ["Nb", "4i", 0.2172, 0, 0.1221], ["Nb", "4i", 0.2565, 0, 0.6229], ["Nb", "4i", 0.4141, 0, 0.3546], ["Se", "4i", 0.1401, 0, 0.8594], ["Se", "4i", 0.4235, 0, 0.8148]], "relaxed_in": "r²SCAN", "starting_structure": "a measured one from the Crystallography Open Database"}, "ground_state": {"method": "r²SCAN", "program": "dft", "energy_above_hull_meV_per_atom": 0, "magnetic_order": "none"}, "notes_on_the_results": {"notes": ["Of the sites that DFT relaxed, the cheapest is Se2.", "Relaxing moves the nearest atoms: 6 Nb by between 0.10 Å inwards and 0.07 Å outwards.", "A learned potential (PET-OMat) gave DFT its first guesses, and found no other low minimum by pushing the atoms around this vacancy. Also relaxed: Se1, 0.20 eV higher (its largest move is Nb's 0.08 Å). That comparison is only on the relaxation's coarser k-points."]}, "run_times": {"this_property": ["The learned potential PET-OMat, relaxations of a supercell with a vacancy (59 atoms, 2 defect positions): 40 s on 16 vCPUs (AMD EPYC).", "r²SCAN relaxation in a fixed cell, 3 runs (16 k-points, 5 steps): from 54 s (59 atoms) to 67 s (60 atoms) on 16 vCPUs (AMD EPYC), summing to 3.0 min.", "r²SCAN single point, 8 runs: from 21 s (12 atoms, 640 k-points) to 3.2 min (59 atoms, 128 k-points) on 16 vCPUs (AMD EPYC), summing to 11 min.", "r²SCAN single point (12 atoms, 80 k-points): 14 s on 4 vCPUs (AMD EPYC).", "Together these used 3.9 vCPU-hours.", "Its runs, timed or not, include those on the perfect crystal, but not any shared ones behind its element's energy."]}}